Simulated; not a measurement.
{"formula": "Cu2GeS3", "space_group": "Imm2", "property": "point defect", "of": {"defect": "S on Ge's site"}, "method": {"name": "r²SCAN supercell at one k-point, searched from several starting structures in PBEsol, corrected for its size, and set against HSE06's band edges", "program": "VASP 6.6.1, with our DFT code for the band edges and the permittivity, and pydefect 0.10.1 for the correction", "known_error": "This sort of defect wasn't checked systematically, but donors' levels deeper than 0.1 eV were 0.4 eV from measured ones on average, and anion vacancies' 0.6 eV; formation energies were 0.5 eV off for Schottky and Frenkel pairs, nearly all in halides, and a like calculation of neutral oxygen vacancies was 0.8 eV off; those tests had no host whose gap r²SCAN closes."}, "notes": ["Charges from +2 to −2 were calculated, in a supercell of 54 atoms whose images lie 11.1 Å apart. There, at one mean-value k-point, away from Γ, VASP relaxed 18 defect structures with PBEsol, and then, with r²SCAN, the best at each charge that the defect held. A relaxation stops, often at its first step in the second functional, once it is predicted to gain under 4 meV more in the first or 8 meV in the second, and that gain is counted. One that runs out of steps may have up to 50 meV left. The size correction (after Kumagai and Oba) uses a static permittivity of 9.1 to 12.6 by axis, from our DFT code's perturbation theory with r²SCAN. That functional gives this crystal next to no gap, so the permittivity is a rough one, from a coarse k-mesh that avoids the points of high symmetry, and with the response to a field in HSE06.", "Only the nearest neighbours are listed, so longer bonds may be left out.", "The remaining notes are on the crystal's structure and ground state.", "r²SCAN puts Cu's and Ag's filled d levels too high, so such a compound's gap is typically 0.6 to 1.1 eV too narrow, and can close."], "caution": "Some of these results are doubtful; see the notes after them.", "structure": {"cell": {"a": 3.748, "b": 11.105, "c": 5.277}, "sites": [["Cu", "4d", 0, 0.3334, 0], ["Ge", "2a", 0, 0, 0.0304], ["S", "2b", 0, 0.5, 0.2591], ["S", "4d", 0, 0.1678, 0.2562]], "relaxed_in": "r²SCAN", "starting_structure": "a calculated one from the Materials Project"}, "values": {"host_band_gap_eV": 0.65, "stable_charges": null, "transition_levels": null, "formation_energy_with_fermi_level_at_valence_band_top_eV": {"0": null, "-2": 4.21}, "formation_energy_with_fermi_level_in_mid_gap_eV": null, "growth_for_these_energies": {"favours_the_defect": "most", "chemical_potentials_from_elements_at_0_K_eV": {"S": -0.6, "Ge": 0.0}, "in_equilibrium_with": ["the phases into which the crystal would decompose, in its place", "elemental Ge", "solid GeS₂ from the Materials Project"]}}, "ground_state": {"method": "r²SCAN", "program": "our DFT code", "energy_above_hull_meV_per_atom": 11, "magnetic_order": "none"}, "notes_on_the_results": {"notes": ["Aligned by the mean electrostatic potential, HSE06's valence-band top lies 0.62 eV below r²SCAN's, and its conduction-band bottom 0.04 eV above r²SCAN's, whose bands overlap by 0.02 eV with the supercell's settings. Since its bands meet or nearly do, r²SCAN's edges needn't be the same states as HSE06's, so whatever rests on them is rough. Unless it is said below, a deep level stays put while those edges move, so its depth changes by that edge's shift.", "The defect came out neutral at every Fermi level, but that isn't settled, and it may well have a level in the gap. It isn't known whether the defect can turn negative.", "At a charge of 0, it has 2 S at 2.04 to 2.09 Å, where Ge had 4 S at 2.21 to 2.36 Å (of which 2 S are now 2.83 to 2.91 Å away).", "At a charge of −2 it or the atoms near it can rearrange, but the best such structure that was found seems to miss being stable by 0.37 eV (which isn't settled) where it comes nearest: it has 2 S at 2.12 to 2.15 Å, where Ge had 4 S at 2.21 to 2.36 Å (of which 2 S are now 2.80 to 3.11 Å away), and lies 0.7 Å off the site, and one S atom has moved 0.7 Å away from the defect's site.", "These energies put the crystal 11 meV per atom above its competing phases of other formulas, which is within the functional's error, so it is taken as level with them, which narrows the chemical potentials' range or fixes them.", "This method gives each carrier all of its band edge's move from r²SCAN to HSE06, or none of it, though a carrier may really take a part. Carriers that several atoms near the defect share are given none, which may leave the calculated state too low at a charge of 0 and −1. So the energy at a charge of 0 or −1 turns on that, and isn't settled. That leaves the list of stable charges and the formation energy in mid-gap unsettled.", "These numbers aren't settled, and are only for information. The only charge that came out stable is 0. With the Fermi level at the valence-band top, the formation energy came out at 2.54 eV at a charge of 0 and 3.28 eV at −1. In mid-gap the formation energy came out at 2.54 eV.", "Another form of this crystal is 2 meV per atom lower, so this one may be unstable to a distortion that this supercell can't hold."]}, "run_times": {"this_property": ["Our DFT code, r²SCAN single point (6 atoms, 72 k-points): 6 s on 4 vCPUs (AMD EPYC).", "Our DFT code, HSE06 single point with band energies, 2 runs (6 atoms, 135 k-points): 45 s (bands at 2 k-points) and 61 s (bands at 4 k-points) on 16 vCPUs (AMD EPYC).", "Our DFT code, HSE06 single point (6 atoms, 135 k-points): 24 s on 16 vCPUs (AMD EPYC).", "Our DFT code, r²SCAN single point with band energies (6 atoms, 243 k-points, bands at 4 k-points): 8 s on 4 vCPUs (AMD EPYC).", "Our DFT code, r²SCAN DFPT permittivity and Born charges with their ground state, stopped by an error (6 atoms, 72 k-points): 63 s on 16 vCPUs (AMD EPYC).", "Our DFT code, HSE06 DFPT permittivity and Born charges with their ground state (6 atoms, 72 k-points): 11 min on 16 vCPUs (AMD EPYC).", "Our DFT code, r²SCAN DFPT Γ-point phonons with their ground state (6 atoms, 72 k-points): 5.8 min on 4 vCPUs (AMD EPYC).", "pydefect, finite-size charge corrections, 15 runs: 2 s each on 4 vCPUs, summing to 30 s.", "Its runs, timed or not, include those on the perfect crystal, and any on an element, but not those behind its hull of competing phases."]}}